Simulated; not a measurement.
{"formula": "Ca3LaMg2", "space_group": "Pmc2_1", "property": "Bader charges", "method": {"name": "r²SCAN, with Bader's analysis of the density", "program": "our DFT code", "known_error": "In our tests on over 100 crystals, our DFT code's and VASP's mean charges of an element differed by 0.01 e in the median, and by about 0.3 e at most, in perchlorates, where our DFT code's match a calculation with all the electrons."}, "notes": ["Sites are numbered by element in the order of the structure's list, and are given only where an element's atoms differ by 0.05 e or more.", "A Bader charge is not an oxidation state: in a salt it's usually smaller, and in an alloy it also counts how the atoms share the space.", "Our own script averages the atoms' charges, and gives any maximum of the density on a bond between two like atoms of a non-metal or metalloid to those atoms.", "Electrons between the atoms, as in an electride, count as an atom's unless the density has a maximum there."], "caution": "The crystal's structure or ground state is in some doubt; see the notes after the results.", "values": {"mean_charges_e": {"Ca": 1.11, "La": 0.16, "Mg": -1.74}, "charges_of_unlike_sites_e": {"Ca1": 1.03, "Ca2": 1.15, "Ca3": 1.15, "Mg1": -1.52, "Mg2": -1.97}, "mean_basin_volumes_Å3": {"Ca": 20.5, "La": 41.1, "Mg": 53.4}}, "structure": {"cell": {"a": 5.624, "b": 10.486, "c": 7.103}, "sites": [["Ca", "2a", 0, 0.0416, 0], ["Ca", "2a", 0, 0.3133, 0.3718], ["Ca", "2b", 0.5, 0.1836, 0.7235], ["La", "2b", 0.5, 0.465, 0.0956], ["Mg", "2a", 0, 0.3606, 0.8497], ["Mg", "2b", 0.5, 0.1452, 0.2417]], "relaxed_in": "r²SCAN", "starting_structure": "a calculated one from the Alexandria database"}, "ground_state": {"method": "r²SCAN", "program": "our DFT code", "energy_above_hull_meV_per_atom": 54, "magnetic_order": "ferromagnetic", "kind_of_order_is_decided_in_this_method": false}, "notes_on_the_results": {"notes": ["The remaining notes are on the crystal's structure and ground state.", "The magnetic order is undecided, since the lowest states are too close to rank with confidence. DFT often gives a metal weak moments that the real one lacks, so this one's may not be real."]}, "run_times": {"this_property": ["Our DFT code, r²SCAN single point with Bader charges (12 atoms, 224 k-points, spin-polarised): 1.7 min on 16 vCPUs (AMD EPYC)."]}}